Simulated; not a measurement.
{"formula": "ZrCoRhIn", "space_group": "F-43m", "property": "magnetic ground state among collinear orders", "method": {"name": "r²SCAN", "program": "dft", "known_error": "On metals of V to Ni other than oxides and halides in our tests, it told rightly whether a magnet has a net moment or is an antiferromagnet in 82 of 96, made strong magnets' net moments 14% too large on average, and gave moments to 13 of 22 that have no magnetic order. Its competing phases and elements may have used any of our builds. Put on one zero, their energies agreed within 0.13 meV per atom in nine of ten, but about one magnetic run in fifty ended in another state."}, "notes": ["The moments are spins alone, and a site's is that within a sphere whose radius is about 0.4 of its atom's shortest bond.", "Plain r²SCAN's moments in the antiferromagnetic metals that we tested were about right where the measured ones are large, but 1 to 2 μB too high where those are about 2 μB or less. Plain r²SCAN also gives moments, small or large, to many metals that have no magnetic order."], "caution": "Some of these results are doubtful; see the notes after them.", "structure": {"cell": {"a": 6.399}, "sites": [["Zr", "4a", 0, 0, 0], ["Co", "4c", 0.25, 0.25, 0.25], ["Rh", "4d", 0.75, 0.75, 0.75], ["In", "4b", 0.5, 0.5, 0.5]], "relaxed_in": "r²SCAN", "starting_structure": "a calculated one from the Open Quantum Materials Database"}, "values": {"magnetic_order": "antiferromagnetic", "kind_of_order_is_decided_in_this_method": true, "net_moment_μB_per_formula_unit": 0.0, "site_moments_μB": {"Co": [1.57, -1.57], "Rh": [0.15, -0.15]}, "list_of_orders": [{"order": "the ground state's order (spins opposed in 2/3 of the Co–Co pairs at 4.52 Å and none at 6.40 Å)", "energy_meV_per_magnetic_atom": -58}, {"order": "parallel spins", "energy_meV_per_magnetic_atom": 0}, {"order": "spins opposed in 2/3 of the Co–Co pairs at 4.52 Å and 1/3 at 6.40 Å", "energy_meV_per_magnetic_atom": 6.9}, {"order": "spins opposed in half of the Co–Co pairs at 4.52 Å and all at 6.40 Å", "energy_meV_per_magnetic_atom": 150}]}, "ground_state": {"method": "r²SCAN", "program": "dft", "energy_above_hull_meV_per_atom": 0}, "notes_on_the_results": {"notes": ["By their coarse meshes of k-points, the list's energies can be several meV off.", "Spins are opposed in 2/3 of the Co–Co pairs at 4.52 Å and in none at 6.40 Å. The spins form alternating (100) layers, 3.2 Å apart.", "This is the lowest state found from five collinear starts. The list's distances and energies, per Co, are from rougher runs with fewer k-points, on the structure relaxed from parallel spins. With the full k-points, and relaxed only where that promised a gain, this state lies 61 meV per Co below parallel spins. Relaxing this order promised next to no gain, so its structure is the one to which the parallel start relaxed. The list leaves out the state without moments, which lies at +419."]}}